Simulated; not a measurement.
{"what": "Modifying a surface, as before an etch: added N, on bare CoSi₂(111), ending in a Si–Co–Si trilayer", "coverage": "9 N atoms in the cell, which is 8.2 per nm², or 1 for each (1×1) cell of the unreconstructed face", "series": "The coverage changes, through 1, 4, 9, 14 and 18 in the cell.", "method": "Plane-wave PAW DFT in our DFT code, with a smooth cutoff centred on 570 eV, a shifted 3×3 mesh, a dipole correction, and Gaussian smearing of 0.2 eV, extrapolated to zero. Slabs and gases were relaxed in r²SCAN+rVV10. RPBE and rev-vdW-DF2 are single points on the r²SCAN+rVV10 structures and lattice, and of those only rev-vdW-DF2 has dispersion. The cell keeps the untreated lattice, so a modified layer can be strained. Energies have no zero-point, thermal or spin–orbit terms, and none is a barrier. Each slab's energy had a search for lower electronic states, spin-polarised ones included. Each gas is the lowest of a few shapes, in each functional's own lowest spin, which needn't be the measured ground state.", "starting_surface": "Co₂₇Si₅₄, over 109.8 Å². The slab was cut from the bulk crystal, with 3 Si–Co–Si trilayers. The lowest is held at the bulk's places.", "search": "Basin hopping with short anneals, on the learned potentials PET-MAD-XS and PET-MAD-S (1.6), which have no spin, tried 14,562 structures, with the added atoms on the surface, in its bonds and beneath it. From the lowest, 400 more were tried on another learned potential. The lowest structures at a neighbouring coverage (after a further search) and with other added elements were also tried here, first on a learned potential. The surface's own atoms could move, but none was added or lost. A structure didn't count if a molecule had come off, if two like added atoms had bonded, if one lay among the held atoms, or if it stood over 6 Å above the starting top. DFT calculated 18 of them and relaxed 6, with PET-MAD-S choosing the optimiser's steps. DFT ranked them without spin, apart from the few that had a search for lower states, and then tried 17 of the others again with spin. The lowest in this cell needn't be the real surface's form, nor one that it can reach.", "known_errors": "This surface's values haven't been checked against measurements. On elemental metals, r²SCAN+rVV10 overbound 14 measured adatoms by a mean 12% of their bonds (0.41 eV), and RPBE erred by 5%. Against nine measured enthalpies of reactions among main-group gases, the bare electronic energies were off by a mean 2% (0.16 eV) in r²SCAN+rVV10, 8% in RPBE, 5% in rev-vdW-DF2 and 2% in HSE06. Against four of tungsten's fluorides, which also lack spin–orbit coupling, r²SCAN+rVV10 overbound by a mean 7% (0.9 eV). Removal energies haven't been checked against measurements, and aren't etch rates. They can jump by several eV between coverages, with how well the hole heals. Of about 1,600 whose remaining atoms another calculation also reached, a fifth were over 10% lower with the rest in its lowest known form. RPBE's removal energies can be far below the others'. In one test each on Si, TiN and HfO₂, relaxing the slabs in RPBE at its own volume raised them by 1, 5 and 19% (up to 0.65 eV), which closed under a fifth of that difference. A second search, twice as hard and from another seed, ended over 0.05 eV a cell above or below the first in 3 of 78 plain overlayers, and in 33 of 76 rebuilt layers. Those 33 differed by a median 3% of the mean reaction energy (0.04 eV), and four by over 10%. On the same structures and one k-point, VASP differed from our DFT code by a mean 0.7% in both 173 reaction energies (0.01 eV) and 100 removal energies (0.03 eV). Lower structures can still have been missed. A rebuilt layer's shift of levels depends on the structure that its search ended in, which all the methods share. In 76 such layers a second search moved it by a mean 22% (0.24 eV) in r²SCAN+rVV10, and by up to 2 eV, with a change of sign. It moved 78 plain overlayers' shifts by a mean 4%, and seven of those by 0.05 to 0.5 eV. ", "doubts": ["Some of these results are doubtful; see the notes after them."], "lowest_structure_in_r²SCAN+rVV10": "Back bonds broken in the cell: 33. Added atoms that lie beneath a neighbour: 0. Atoms other than H, N, O, S and halogens that lie over 1.2 Å from the starting places that they best match: 8 Co (up to 2.7 Å) and 7 Si (up to 3.2 Å; 1 lifted by over 1.5 Å, and at most 2.7). With so many moved, another matching of the atoms could give far fewer broken and new bonds. New bonds among the surface's own atoms: 26 Co–Si, 6 Co–Co and 5 Si–Si.", "reaction_energies_eV (negative is downhill)": [{"reaction": "1/2 N₂(g) → N(surface)", "mean_from_the_starting_surface": {"r²SCAN+rVV10": -1.14, "RPBE": -0.49, "rev-vdW-DF2": -0.96}, "methods_on_its_sign": "they agree", "mean_from_4_to_9_in_the_cell": {"r²SCAN+rVV10": -1.65, "RPBE": -1.01, "rev-vdW-DF2": -1.5}}, {"reaction": "N(g) → N(surface)", "mean_from_the_starting_surface": {"r²SCAN+rVV10": -5.93, "RPBE": -5.55, "rev-vdW-DF2": -6.12}, "methods_on_its_sign": "they agree"}, {"reaction": "NH₃(g) → N(surface) + 3/2 H₂(g)", "mean_from_the_starting_surface": {"r²SCAN+rVV10": -0.14, "RPBE": 0.31, "rev-vdW-DF2": -0.12}, "methods_on_its_sign": "they disagree, though the two with dispersion agree"}], "taking_off_an_atom": {"about": "The energy to take one atom of the surface into the gas, alone or with ligands from within 5 Å. PET-MAD-S ranked up to 12 unlike atoms that have enough within that reach, mostly with only their own and the nearest others, and DFT relaxed what the easiest of those left behind. That had no further search, so each value is an upper bound on its reaction's energy in this cell. A lone atom was taken from a modified site. Bonds and moves are net changes, since a like atom can drop into the hole. Only these products were tried.", "from_the_starting_surface": [{"leaves_as": "Co(g)", "its_unpaired_electrons_in_r²SCAN+rVV10": 3, "energy_eV": {"r²SCAN+rVV10": 6.18, "RPBE": 5.77, "rev-vdW-DF2": 6.63}, "methods_on_the_sign": "they agree", "bonds_cut": {"Co–Si": 7}, "atoms_tried": 1, "largest_move_of_the_rest_Å": 0.15}]}, "the_modified_layer": {"about": "All in r²SCAN+rVV10, as means over each group. For the surface's own atoms, two numbers are the values before and after the modification. Bonds are judged by distance. A back bond joins two of the starting surface's atoms, other than H and terminal groups, and counts as broken once it's 25% longer or another atom has gone into it. ICOHP (more negative for a stronger covalent bond, and not a bond energy) and the bond order ICOBI come from our DFT code's own, still provisional projection, and compare only between bonds of the same elements. Bader's charges are left out where their basins are in doubt. Löwdin's depend on the projection, and show only trends.", "added_atoms": [{"atoms": "9 N, bonded to 3 Si", "height_over_those_Å": 0.43, "Bader_charge_e": -2.36, "Löwdin_charge_e": -0.93, "N–Si": {"length_Å": 1.763, "range_Å": [1.65, 1.89], "ICOHP_eV": -7.58, "ICOBI": 0.79}}], "lowest_and_highest_added_atom_over_the_starting_top_Å": [-0.22, 1.12], "mean_distance_to_the_nearest_like_added_atom_Å": {"N": 2.77}, "the_surface's_atoms": [{"atoms": "4 Si, bonded to 1 N of the added atoms", "rise_Å": 0.28, "Bader_charge_e": [0.45, 0.92], "change_of_Löwdin_charge_e": 0.39, "back_bonds_an_atom": {"before": 3.2, "kept": 1.8, "broken": 1.5, "new": {"Si": 1.8}}, "kept_back_bonds": {"to": "Co", "length_Å": [2.287, 2.355], "ICOHP_eV": [-2.06, -1.97], "ICOBI": [0.345, 0.34]}}, {"atoms": "1 lifted Si, bonded to 1 N of the added atoms", "rise_Å": 2.72, "Bader_charge_e": [0.57, 1.03], "change_of_Löwdin_charge_e": 0.31, "back_bonds_an_atom": {"before": 4.0, "kept": 1.0, "broken": 3.0, "new": {"Si": 2.0}}, "kept_back_bonds": {"to": "Co", "length_Å": [2.306, 2.726], "ICOHP_eV": [-1.73, -0.71], "ICOBI": [0.268, 0.329]}}, {"atoms": "5 Si, bonded to 2 N of the added atoms", "rise_Å": 0.64, "Bader_charge_e": [0.5, 1.72], "change_of_Löwdin_charge_e": 0.72, "back_bonds_an_atom": {"before": 3.6, "kept": 1.2, "broken": 2.4, "new": {"Si": 0.6, "Co": 0.4}}, "kept_back_bonds": {"to": "Co", "length_Å": [2.283, 2.322], "ICOHP_eV": [-2.11, -2.39], "ICOBI": [0.358, 0.426]}}, {"atoms": "4 Si, bonded to 3 N of the added atoms", "rise_Å": 0.43, "Bader_charge_e": [0.45, 2.73], "change_of_Löwdin_charge_e": 1.28, "back_bonds_an_atom": {"before": 3.2, "kept": 0.5, "broken": 2.8, "new": {"Si": 0.2}}, "kept_back_bonds": {"to": "Co", "length_Å": [2.287, 2.415], "ICOHP_eV": [-2.08, -2.25], "ICOBI": [0.353, 0.422]}}], "broken_back_bonds_in_the_cell": 33, "the_cell's_net_and_summed_absolute_moments_μB": {"after": [1.59, 2.5]}}, "levels_eV": {"work_function_before_and_after": {"r²SCAN+rVV10": [5.33, 4.67], "RPBE": [5.05, 4.46], "rev-vdW-DF2": [5.3, 4.74]}, "its_change": {"r²SCAN+rVV10": -0.66, "RPBE": -0.59, "rev-vdW-DF2": -0.56}}, "other_structures": {"others_that_r²SCAN+rVV10_relaxed_to_within_0.01_to_0.2_eV_a_cell": 2}, "structure": {"about": "Relaxed in r²SCAN+rVV10, in Cartesian Å, and without its 36 deepest atoms.", "cell": [[11.259, 0.0, 0.0], [-5.629, 9.75, 0.0], [0.0, 0.0, 27.0]], "added": ["N -1.22 5.47 10.71", "N 7.23 4.94 10.27", "N 9.10 2.85 10.26", "N 3.09 7.03 10.20", "N 2.14 9.73 10.19", "N 4.41 4.47 9.82", "N 0.51 7.32 9.63", "N 4.93 0.04 9.50", "N 6.41 2.40 9.37"], "others": ["Si 6.62 6.53 10.86", "Si 0.32 4.53 10.70", "Si 4.57 6.20 10.03", "Si -4.22 8.71 10.03", "Si 0.70 8.94 9.87", "Si -0.46 2.37 9.86", "Si -2.41 4.54 9.85", "Si 7.95 1.70 9.64", "Si 3.53 8.64 9.49", "Si 1.75 6.11 9.48", "Si -1.12 6.64 9.36", "Si 6.07 4.13 9.25", "Si -2.11 8.72 9.21", "Co -0.09 0.29 9.02", "Co 5.63 7.54 8.52", "Si 5.28 1.41 8.44", "Si 3.64 4.20 8.23", "Si 0.10 4.30 8.21", "Si 1.85 1.23 8.21", "Si 9.30 1.14 7.95", "Co -1.79 5.38 7.57", "Co -3.66 8.79 7.50", "Si 7.50 6.48 7.38", "Co 1.92 5.37 7.35", "Co -0.06 2.19 7.30", "Co 3.66 2.18 7.30", "Co 3.78 8.77 7.29", "Co 5.62 5.29 7.28", "Si 3.80 6.55 6.93", "Si 0.00 6.53 6.59", "Si -5.58 9.71 6.59", "Si 1.85 3.27 6.53", "Si 9.31 3.30 6.53", "Si 1.84 9.72 6.51", "Si -1.88 9.68 6.47", "Si 5.67 3.28 6.43", "Co 5.62 1.09 6.07", "Co 5.72 7.55 5.97", "Co -1.99 7.49 5.96", "Co 1.91 7.55 5.90", "Co 7.55 4.47 5.90", "Co -0.01 4.34 5.90", "Co 1.87 1.08 5.86", "Co 3.75 4.33 5.84", "Co 9.39 1.10 5.79"]}, "notes_on_the_results": {"doubts": ["It's magnetic in r²SCAN+rVV10 (2.5 μB over all atoms) but hardly or not at all in RPBE, so that may be r²SCAN's known excess of magnetism."]}, "run_times": ["r²SCAN+rVV10 relaxation of the starting surface in our DFT code, with other functionals' single points (81 atoms): 1,165 s on 16 vCPUs (AMD EPYC).", "r²SCAN+rVV10 relaxations of a gas in our DFT code, with other functionals' single points, 5 runs (1 to 4 atoms): 29 to 666 s each on 8 vCPUs (AMD EPYC, Intel Xeon).", "relaxations with the treatment undone, on the learned potential PET-MAD-S (1.6): 17 s on 32 vCPUs (Intel Xeon 6975P-C).", "r²SCAN+rVV10 relaxations of the surfaces that products leave behind, in our DFT code, with other functionals' single points (80 atoms): 651 s on 32 vCPUs (Intel Xeon).", "basin hopping on the learned potentials PET-MAD-XS and PET-MAD-S (1.6), 5 runs (90 atoms): 1,257 to 2,697 s each on 16 vCPUs (AMD EPYC, Intel Xeon).", "random changes to structures, with no calculation, 2 runs: 6 to 8 s each on 4 vCPUs (AMD EPYC).", "relaxations with a learned potential, and not DFT, 5 runs (90 atoms): 2 to 34 s each on one shared H100.", "r²SCAN+rVV10 relaxations of a coverage's candidates in our DFT code, with other functionals' single points, 2 runs (90 atoms): 2,146 to 8,682 s each on 32 vCPUs (AMD EPYC, Intel Xeon).", "a look for atoms to remove, on the learned potential PET-MAD-S (1.6): 1 s on 32 vCPUs (AMD EPYC)."]}